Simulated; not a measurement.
{"formula": "BiScTeO6", "space_group": "P-31c", "property": "surface energy and band edges", "of": {"face": "(0 0 0 1)", "termination": "half a plane of Bi, with 3 O at 1.37 Å beneath it as cut"}, "method": {"name": "r²SCAN on a slab, with HSE06 for the band edges that are marked so", "program": "dft", "known_error": "In our tests on ten faces, ionisation energies were on average 0.4 eV off in HSE06 and 0.8 in r²SCAN, and up to 1.1 and 1.7 too low (MgO), and seven faces' affinities 0.3 and 0.4 eV off on average, and up to 0.9 and 1.2; the surface energy is untested."}, "notes": ["The cut leaves half of one plane on each side, and a face that ends in a whole plane can have very different values.", "The cut breaks 12.1 Bi–O (2.39 Å) bonds per nm², for the two new faces together.", "The slab is bare and stoichiometric. A learned potential (PET-OMat) chose its cut and starting positions, from which r²SCAN relaxed it, with its middle held. A reconstruction may have been missed.", "The remaining notes are on the crystal's structure and ground state.", "With spin–orbit coupling a gap in r²SCAN is usually too narrow, so it needn't be nearer the real one than the gap without."], "caution": "Some of these results are doubtful; see the notes after them.", "values": {"surface_energy_J_per_m2": 0.66, "ionisation_energy_eV": 5.56, "electron_affinity_eV": 2.93, "ionisation_energy_hse06_eV": 6.07, "electron_affinity_hse06_eV": 2.59, "gap_at_face_eV": 2.63, "tensile_surface_stress_averaged_over_directions_N_per_m": -0.1, "outer_atoms_move_out_from_slab_middle_A": {"Bi": -0.47}}, "structure": {"cell": {"a": 5.357, "c": 9.79}, "sites": [["Bi", "2b", 0, 0, 0], ["Sc", "2c", "1/3", "2/3", 0.25], ["Te", "2d", "2/3", "1/3", 0.25], ["O", "12i", 0.0244, 0.3778, 0.6401]], "relaxed_in": "r²SCAN", "starting_structure": "a calculated one from the Alexandria database", "slab": {"atoms": 108, "thickness_A": 29.4, "surface_cell": {"a": 5.36, "b": 9.28, "gamma": 90.0}}}, "ground_state": {"method": "r²SCAN", "program": "dft", "energy_above_hull_meV_per_atom": 24, "magnetic_order": "none"}, "notes_on_the_results": {"notes": ["The surface stress isn't converged with thickness: a thinner slab gives 0.2 N/m.", "The values leave out spin–orbit coupling, which takes the crystal's gap from 2.63 to 2.34 eV, and can move both band edges.", "The remaining notes are on the crystal's structure and ground state.", "Without spin–orbit coupling, a wide gap in r²SCAN of an oxide of Bi is typically within about 10% of the measured edge of absorption."]}, "run_times": {"this_property": ["The learned potential PET-OMat, first guess at the structure, which DFT may not use (18 atoms): 8 s on 4 vCPUs (Intel Xeon).", "The learned potential PET-OMat, screening and relaxations of candidate slabs, 3 runs (at most 128 atoms): from 2.4 min (1 face) to 13 min (14 faces) on 16 vCPUs (AMD EPYC), summing to 20 min.", "r²SCAN relaxation in a fixed cell, 6 runs (6 k-points, cell with vacuum): from 27 s (54 atoms, 7 steps) to 1.7 min (108 atoms, 8 steps) on 16 vCPUs (AMD EPYC), summing to 5.4 min.", "r²SCAN single point, 10 runs: from 9 s (36 atoms, 36 k-points) to 71 s (108 atoms, 12 k-points, cell with vacuum) on 16 vCPUs (AMD EPYC), summing to 4.8 min.", "r²SCAN single point, 2 runs (18 atoms): 13 s (64 k-points) and 18 s (72 k-points) on 4 vCPUs (AMD EPYC).", "r²SCAN single point with band energies, 3 runs (bands at 22 k-points, cell with vacuum): from 78 s (90 atoms, 12 k-points) to 2.2 min (108 atoms, 12 k-points) on 16 vCPUs (AMD EPYC), summing to 5.3 min.", "r²SCAN single point with band energies, 2 runs (18 atoms, 48 k-points, bands at 1 k-point): 7 to 9 s each on 4 vCPUs (AMD EPYC).", "HSE06 single point with band energies (18 atoms, 48 k-points, bands at 1 k-point): 21 s on 16 vCPUs (AMD EPYC).", "HSE06 single point, 3 runs (cell with vacuum): from 88 s (54 atoms, 6 k-points) to 2.9 min (72 atoms, 6 k-points) on 16 vCPUs (AMD EPYC), summing to 5.9 min.", "Together these used 11 vCPU-hours.", "These runs were for 3 cuts of its faces together."]}}